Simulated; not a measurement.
{"formula": "Nb2FeNiSn2", "space_group": "I-42d", "property": "infrared spectrum", "method": {"name": "r²SCAN, from the harmonic vibrations at Γ and the Born charges", "program": "dft", "known_error": "In our tests of r²SCAN on 200 measured infrared and Raman lines of 41 crystals, half of the frequencies were within 1.6% and nine in ten within 7%, soft ones worst, but no intensity was compared with a measurement."}, "notes": ["By symmetry, the optical modes are 2A1 + 4B1, seen in Raman spectra alone; 5B2 + 9E, seen in both Raman and infrared spectra; and 4A2, seen in neither.", "The lines are at their harmonic, transverse frequencies. Stability away from Γ wasn't calculated. Intensities are areas, averaged over directions and for a mole of the formula as it's written. A relative one has the largest as 100, and is null where symmetry forbids the line. Brackets give the direction of the field that is absorbed. Only the main shares of the kinetic energy are given.", "The values leave out spin–orbit coupling.", "The remaining notes are on the crystal's structure and ground state.", "In an intermetallic compound, boride, carbide or silicide of a transition metal, the gap in r²SCAN can be too wide as well as too narrow."], "values": {"infrared_active_lines": 14, "strongest_line_cm-1": 257, "its_intensity_km_per_mol": 1522, "total_intensity_km_per_mol": 5283, "highest_polar_longitudinal_frequency_cm-1": 323, "lines": [{"frequency_cm-1": 96, "symmetry": "B2 (∥ c)", "relative_intensity": 3, "raman_active": true, "kinetic_energy": "Sn 60%, Nb 32%"}, {"frequency_cm-1": 98, "symmetry": "A2", "relative_intensity": null, "raman_active": false, "kinetic_energy": "Sn 58%, Nb 42%"}, {"frequency_cm-1": 101, "symmetry": "B1", "relative_intensity": null, "raman_active": true, "kinetic_energy": "Sn 61%, Nb 32%"}, {"frequency_cm-1": 102, "symmetry": "E (⊥ c)", "relative_intensity": 0, "raman_active": true, "kinetic_energy": "Sn 61%, Nb 29%"}, {"frequency_cm-1": 114, "symmetry": "A2", "relative_intensity": null, "raman_active": false, "kinetic_energy": "Sn 65%, Nb 35%"}, {"frequency_cm-1": 114, "symmetry": "A1", "relative_intensity": null, "raman_active": true, "kinetic_energy": "Sn 64%, Nb 36%"}, {"frequency_cm-1": 153, "symmetry": "E (⊥ c)", "relative_intensity": 0, "raman_active": true, "kinetic_energy": "Sn 87%"}, {"frequency_cm-1": 185, "symmetry": "E (⊥ c)", "relative_intensity": 15, "raman_active": true, "kinetic_energy": "Nb 95%"}, {"frequency_cm-1": 196, "symmetry": "B2 (∥ c)", "relative_intensity": 4, "raman_active": true, "kinetic_energy": "Nb 52%, Ni 26%"}, {"frequency_cm-1": 199, "symmetry": "B1", "relative_intensity": null, "raman_active": true, "kinetic_energy": "Nb 46%, Ni 36%"}, {"frequency_cm-1": 204, "symmetry": "E (⊥ c)", "relative_intensity": 1, "raman_active": true, "kinetic_energy": "Nb 51%, Ni 31%"}, {"frequency_cm-1": 206, "symmetry": "E (⊥ c)", "relative_intensity": 4, "raman_active": true, "kinetic_energy": "Nb 51%, Sn 41%"}, {"frequency_cm-1": 208, "symmetry": "B2 (∥ c)", "relative_intensity": 1, "raman_active": true, "kinetic_energy": "Nb 49%, Sn 44%"}, {"frequency_cm-1": 239, "symmetry": "E (⊥ c)", "relative_intensity": 25, "raman_active": true, "kinetic_energy": "Ni 73%"}, {"frequency_cm-1": 241, "symmetry": "A2", "relative_intensity": null, "raman_active": false, "kinetic_energy": "Nb 60%, Sn 40%"}, {"frequency_cm-1": 244, "symmetry": "E (⊥ c)", "relative_intensity": 0, "raman_active": true, "kinetic_energy": "Ni 35%, Sn 32%, Fe 17%"}, {"frequency_cm-1": 244, "symmetry": "A1", "relative_intensity": null, "raman_active": true, "kinetic_energy": "Nb 64%, Sn 36%"}, {"frequency_cm-1": 244, "symmetry": "A2", "relative_intensity": null, "raman_active": false, "kinetic_energy": "Nb 63%, Sn 37%"}, {"frequency_cm-1": 248, "symmetry": "B2 (∥ c)", "relative_intensity": 69, "raman_active": true, "kinetic_energy": "Fe 67%, Sn 21%"}, {"frequency_cm-1": 252, "symmetry": "B1", "relative_intensity": null, "raman_active": true, "kinetic_energy": "Ni 39%, Sn 31%, Nb 22%"}, {"frequency_cm-1": 257, "symmetry": "E (⊥ c)", "relative_intensity": 100, "raman_active": true, "kinetic_energy": "Fe 59%, Ni 22%"}, {"frequency_cm-1": 257, "symmetry": "B2 (∥ c)", "relative_intensity": 44, "raman_active": true, "kinetic_energy": "Ni 52%, Nb 22%, Sn 20%"}, {"frequency_cm-1": 280, "symmetry": "E (⊥ c)", "relative_intensity": 80, "raman_active": true, "kinetic_energy": "Fe 80%"}, {"frequency_cm-1": 289, "symmetry": "B1", "relative_intensity": null, "raman_active": true, "kinetic_energy": "Fe 78%, Ni 21%"}]}, "structure": {"cell": {"a": 5.955, "c": 11.897}, "sites": [["Nb", "8d", 0.2378, 0.25, 0.125], ["Fe", "4a", 0, 0, 0], ["Ni", "4b", 0, 0, 0.5], ["Sn", "8d", 0.745, 0.25, 0.125]], "relaxed_in": "r²SCAN", "starting_structure": "a calculated one from the Open Quantum Materials Database"}, "ground_state": {"method": "r²SCAN", "program": "dft", "energy_above_hull_meV_per_atom": 0, "magnetic_order": "none"}, "notes_on_the_results": {"notes": ["The Born charges, as means over directions and each element's atoms, are 4.31 for Nb, −7.41 for Fe, −4.58 for Ni and 1.68 for Sn. A line's dipole needn't follow from the mean Born charges, since their principal values run from 3.35 to 5.45 for Nb."]}, "run_times": {"this_property": ["r²SCAN DFPT Γ-point phonons, permittivity and Born charges with their ground state (12 atoms, 147 k-points, further k-points of its own for the field's response): 80 s on 16 vCPUs (AMD EPYC)."]}}